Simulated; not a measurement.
{"material": "amorphous B₆₂Si₂₆Zr₁₂ oxide", "family": "silicate glasses and oxynitrides", "design": {"base": "B", "second": "Zr", "second_percent": 12, "third": "Si", "third_percent": 26, "fourth": null, "fourth_percent": 0, "nitrogen": 0}, "nominal_atomic_percent": {"B": 23.05, "O": 62.83, "Si": 9.67, "Zr": 4.46}, "method": "One cell of this glass, which learned potentials quenched from the melt and DFT then relaxed. One cell's values scatter about the glass's. Springs kept the hot anions from pairing. So fast a quench leaves more disorder than a real glass has, and the composition may really crystallise or unmix. VASP then calculated the cells in r²SCAN+rVV10 at one k-point, without spin. A cell counts as relaxed if no force is over 0.15 eV/Å. A learned potential proposes how the ions follow a strain or a field, and directions in which it slides are pinned. That can leave one cell's modulus a fifth too high. The moduli are Voigt's averages, an upper bound. Neighbours are counted within 1.32 times the cation's usual distance to its three nearest anions, and their means are over the cations. The mean bond length averages each kind of bond's median. The formation energy is from the elements' crystals and molecules, whose runs had their own cutoff and k-meshes, with no correction. The electrons' responses are plain r²SCAN's. The spectrum is of independent electrons on a finer mesh, with the empty bands raised by HSE06's shift. Tauc's line is fitted where α is 30,000 to 200,000 per cm, and no gap is given where it ends well below the cells' lowest transitions. The index is at 633 nm, from ε∞ in a finite field, with that spectrum's dispersion.", "check_against_measurements": {"summary": "Against measurements on dense films and bulk glasses of oxides and oxynitrides, this method's mean error, and its root-mean-square error in a change, were: density 1% low and 5% (45 cases); Young's modulus 18% low and 21% (29 cases); index 1% high and 3% (34 cases); dielectric constant κ 3% low and 37% (76 cases); Tauc gap 13% low and 23% (31 cases, and 1 with no value). Over amorphous materials of all sorts, they were 1% high and 2% for 50 bond lengths, and 1% high and 13% for 53 coordination numbers. No formation energy or thermal conductivity was compared.", "properties": {"density": {"bar": "met", "least_change_taken_as_resolved": "12%"}, "Young's modulus": {"bar": "missed, with an error in a change of 21% (23% among films), against a bar of 11% and 64% for predicting no change", "least_change_taken_as_resolved": "26%"}, "refractive index": {"bar": "missed, with an error in a change of 4.1% among films, against a bar of 3.5% and 19% for predicting no change", "least_change_taken_as_resolved": "7%"}, "dielectric constant κ": {"bar": "missed, with an error in a change of 37% (45% among films), against a bar of 15% and 90% for predicting no change", "least_change_taken_as_resolved": "57%"}, "Tauc gap": {"bar": "missed, with an error in a change of 23%, against a bar of 9% and 39% for predicting no change", "least_change_taken_as_resolved": "26%"}, "mean bond length": {"bar": "missed, with an error in a change of 2.7% among films, against a bar of 2% and 22% for predicting no change", "least_change_taken_as_resolved": "4%"}, "mean coordination number": {"bar": "missed, with an error in a change of 13% (15% among films), against a bar of 10% and 69% for predicting no change", "least_change_taken_as_resolved": "17%"}}}, "atoms_in_the_cell": {"B": 24, "O": 64, "Si": 9, "Zr": 5}, "density_g_per_cm3": 2.299, "youngs_modulus_gpa": 30.22, "mean_coordination": 3.579, "mean_bond_length_angstrom": 1.573, "formation_energy_ev_per_atom": -2.731, "static_dielectric_constant": 4.497, "refractive_index": 1.532, "tauc_gap_ev": 6.124, "bulk_modulus_gpa": 21.856, "shear_modulus_gpa": 11.902, "electronic_dielectric_constant": 2.312, "hse06_gap_between_levels_at_gamma_ev": 5.438, "failures": [], "structure_from_the_learned_potential": {"cubic_cell_side_angstrom": 11.278, "positions_angstrom": {"B": [[6.987, 3.705, 4.299], [4.825, 3.622, 10.515], [7.748, 3.366, 8.639], [9.092, 7.32, 4.025], [7.445, 2.103, 2.427], [5.711, 7.883, 5.324], [10.355, 0.749, 2.838], [1.917, 8.731, 1.43], [9.829, 6.536, 6.348], [1.081, 10.404, 7.115], [4.51, 1.901, 0.952], [6.584, 2.927, 6.557], [0.502, 4.281, 3.814], [8.051, 11.074, 2.522], [7.078, 6.242, 4.095], [1.5, 8.428, 5.82], [7.711, 9.957, 9.442], [1.62, 0.936, 8.455], [0.966, 6.435, 1.288], [2.659, 3.964, 2.994], [7.977, 1.138, 9.528], [3.958, 6.007, 2.857], [0.009, 1.041, 0.708], [5.13, 1.172, 7.081]], "O": [[3.259, 4.97, 2.19], [8.986, 9.553, 9.437], [3.755, 6.231, 4.167], [10.001, 8.26, 3.576], [2.597, 0.812, 9.405], [10.981, 2.244, 0.073], [0.318, 9.908, 8.092], [10.18, 1.538, 3.956], [9.336, 1.202, 9.382], [1.022, 4.89, 4.92], [7.335, 11.25, 9.772], [9.385, 6.482, 5.056], [4.493, 10.923, 10.776], [6.973, 4.966, 3.69], [2.164, 7.629, 6.691], [2.037, 7.365, 0.993], [11.269, 0.054, 11.003], [8.773, 4.07, 9.154], [6.461, 2.681, 3.221], [4.397, 3.696, 9.222], [11.267, 4.839, 9.154], [4.615, 8.263, 10.942], [6.378, 6.699, 5.178], [5.239, 8.17, 6.566], [5.991, 3.421, 5.375], [3.374, 3.351, 3.942], [1.32, 3.781, 2.833], [7.186, 3.763, 7.438], [9.759, 5.353, 7.037], [8.25, 3.234, 4.786], [5.222, 0.014, 3.987], [4.185, 1.472, 6.163], [4.662, 6.79, 2.006], [4.95, 0.531, 8.258], [10.444, 4.174, 3.668], [7.25, 2.283, 9.325], [6.686, 9.106, 9.085], [0.955, 9.043, 2.33], [5.054, 4.702, 11.274], [1.205, 7.725, 4.621], [3.608, 9.64, 8.695], [2.504, 5.373, 9.937], [6.44, 1.594, 6.829], [10.29, 7.693, 6.886], [9.406, 11.12, 2.465], [7.429, 10.044, 3.126], [8.63, 2.753, 2.282], [0.743, 7.386, 9.68], [2.769, 9.636, 0.965], [4.596, 6.374, 9.156], [0.621, 5.564, 0.347], [3.183, 4.987, 7.26], [0.178, 0.904, 2.048], [0.36, 6.535, 2.485], [1.239, 9.734, 5.902], [1.739, 0.325, 7.237], [5.487, 8.7, 4.252], [7.262, 0.824, 1.986], [5.226, 9.761, 1.804], [9.376, 6.679, 9.291], [7.905, 7.131, 3.404], [4.118, 1.569, 2.073], [0.502, 1.651, 8.762], [4.896, 2.336, 11.082]], "Si": [[9.746, 5.268, 8.663], [10.799, 1.311, 9.987], [9.42, 2.964, 3.715], [4.332, 9.659, 0.494], [0.26, 7.946, 3.309], [3.893, 11.127, 9.255], [0.887, 5.838, 10.027], [3.673, 5.088, 8.754], [5.802, 9.963, 3.312]], "Zr": [[10.443, 8.376, 8.774], [5.037, 8.31, 8.509], [4.014, 6.402, 0.171], [4.723, 1.906, 4.291], [2.482, 5.937, 5.651]]}}, "structure_relaxed_by_dft": {"cubic_cell_side_angstrom": 11.29, "positions_angstrom": {"B": [[7.062, 3.727, 4.279], [4.834, 3.631, 10.44], [7.817, 3.271, 8.524], [9.118, 7.315, 3.961], [7.72, 2.04, 2.535], [5.494, 7.767, 5.16], [10.499, 0.731, 3.322], [1.951, 8.767, 1.341], [9.887, 6.5, 6.281], [0.839, 10.481, 7.209], [4.617, 1.797, 0.802], [6.506, 2.961, 6.519], [0.68, 4.405, 3.92], [8.22, 11.008, 2.738], [7.095, 6.251, 4.016], [1.325, 8.592, 5.856], [7.557, 9.88, 9.126], [1.306, 0.863, 8.705], [1.075, 6.44, 1.271], [2.752, 4.095, 2.838], [7.876, 1.049, 9.622], [4.004, 6.168, 2.739], [0.08, 0.914, 1.156], [4.905, 1.277, 6.978]], "O": [[3.22, 5.194, 2.049], [8.785, 9.39, 9.327], [3.816, 6.387, 4.044], [10.048, 8.221, 3.496], [2.357, 0.728, 9.578], [11.103, 2.125, 0.495], [0.168, 9.873, 8.198], [10.346, 1.617, 4.368], [9.083, 1.075, 10.245], [1.3, 5.106, 4.92], [7.194, 11.184, 9.392], [9.375, 6.484, 5.014], [4.478, 10.986, 10.695], [7.027, 4.967, 3.624], [1.952, 7.808, 6.771], [2.097, 7.405, 0.901], [11.183, 11.188, 0.203], [8.971, 3.833, 8.944], [6.668, 2.636, 3.22], [4.402, 3.725, 9.142], [0.094, 4.769, 9.133], [4.634, 8.344, 10.811], [6.35, 6.71, 5.08], [4.708, 7.824, 6.319], [5.997, 3.445, 5.3], [3.629, 3.396, 3.547], [1.407, 3.886, 2.879], [7.173, 3.762, 7.396], [9.962, 5.288, 6.929], [8.312, 3.346, 4.883], [5.384, 0.015, 3.921], [4.056, 1.502, 5.949], [4.778, 6.9, 1.893], [4.601, 0.763, 8.196], [10.629, 4.219, 3.948], [7.278, 2.216, 9.208], [6.536, 9.09, 8.587], [0.965, 9.065, 2.222], [5.043, 4.703, 11.216], [1.227, 7.929, 4.6], [3.504, 9.734, 8.604], [2.545, 5.426, 9.907], [6.246, 1.651, 6.809], [10.267, 7.675, 6.854], [9.535, 11.089, 3.057], [7.494, 9.932, 3.116], [8.928, 2.67, 2.497], [0.677, 7.355, 9.684], [2.817, 9.682, 0.911], [4.624, 6.416, 9.116], [0.688, 5.555, 0.348], [3.21, 5.128, 7.214], [0.301, 0.809, 2.492], [0.513, 6.556, 2.493], [0.982, 9.887, 5.955], [1.423, 0.419, 7.409], [5.399, 8.731, 4.199], [7.558, 0.761, 2.073], [5.299, 9.799, 1.702], [9.385, 6.492, 9.196], [7.927, 7.142, 3.342], [4.292, 1.404, 1.925], [0.132, 1.412, 9.133], [4.938, 2.335, 10.968]], "Si": [[9.876, 5.117, 8.548], [10.646, 1.157, 10.515], [9.596, 3.015, 3.973], [4.37, 9.709, 0.407], [0.314, 7.992, 3.254], [3.733, 11.212, 9.233], [0.914, 5.816, 10.031], [3.693, 5.129, 8.712], [5.862, 9.936, 3.23]], "Zr": [[10.35, 8.272, 8.765], [4.815, 8.317, 8.287], [4.086, 6.46, 0.087], [4.812, 1.895, 4.128], [2.662, 6.267, 5.671]]}}, "run_times": ["melt and quench on the learned potential PET-MAD-S 1.6 (with VASP's single points, to correct its pressure), 6 runs (97 to 102 atoms): 2,777 to 9,282 s each on 4 vCPUs (AMD EPYC, Intel Xeon).", "r²SCAN+rVV10 relaxation in VASP, 6 runs (97 to 102 atoms): 296 to 2,071 s each on 16 vCPUs (AMD EPYC, Intel Xeon).", "r²SCAN response to a field in VASP, 4 runs (97 to 102 atoms): 662 to 1,539 s each on 16 vCPUs (AMD EPYC, Intel Xeon).", "r²SCAN response to a field in VASP (again, by damped steps, as the Born charges had missed their sum rule) (102 atoms): 2,541 s on 16 vCPUs (AMD EPYC).", "r²SCAN+rVV10 force constants in VASP, 4 runs (97 to 102 atoms): 598 to 855 s each on 16 vCPUs (AMD EPYC, Intel Xeon).", "r²SCAN+rVV10 elastic constants in VASP, 6 runs (97 to 102 atoms): 715 to 1,237 s each on 16 vCPUs (AMD EPYC).", "HSE06 levels in VASP, 4 runs (97 to 102 atoms): 107 to 193 s each on 16 vCPUs (AMD EPYC, Intel Xeon).", "r²SCAN optical spectrum in VASP, 4 runs (97 to 102 atoms): 414 to 1,011 s each on 16 vCPUs (AMD EPYC)."]}